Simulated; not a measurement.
{"formula": "TaON", "space_group": "P2_1/c", "property": "point defect", "of": {"defect": "N vacancy"}, "method": {"name": "r²SCAN supercell at one k-point, searched from several starting structures in PBEsol, corrected for its size, and set against HSE06's band edges, with the energies of the states that are stable or nearly so from a larger supercell of 192 atoms", "program": "VASP 6.6.1, with our DFT code for the band edges and the permittivity, and pydefect 0.10.1 for the correction", "known_error": "Seven anion vacancies' levels were 0.6 eV from measured ones on average; formation energies were 0.5 eV off for Schottky and Frenkel pairs, nearly all in halides, and a like calculation of neutral oxygen vacancies was 0.8 eV off; those tests had no larger supercell."}, "notes": ["Charges from +3 to +1 were calculated, in a supercell of 96 atoms whose images lie 10.4 Å apart. There, at one mean-value k-point, away from Γ, VASP relaxed six defect structures with PBEsol, and then, with r²SCAN, the best at each charge that the defect held. A relaxation stops, often at its first step in the second functional, once it is predicted to gain under 4 meV more in the first or 8 meV in the second, and that gain is counted. One that runs out of steps may have up to 50 meV left. The size correction (after Kumagai and Oba) uses a static permittivity of 19 to 33 by axis.", "In such a compound of Ta, HSE06's gap may be too wide as well as too narrow, and the levels' depths err with it. The edges' error also passes into the formation energies of charged states, and of those with a shallow or localised carrier.", "The remaining notes are on the crystal's structure and ground state.", "The gap in r²SCAN is typically 20 to 30% too narrow, by our tests."], "caution": "Some of these results are doubtful; see the notes after them.", "values": {"host_band_gap_eV": 3.12, "stable_charges": [3, 1], "further_charges_may_be_stable": true, "transition_levels": [{"charges": "+3/+1", "above_valence_band_eV": 1.75, "below_conduction_band_eV": 1.37}], "formation_energy_with_fermi_level_at_valence_band_top_eV": {"+3": -4.74, "+2": -2.94, "+1": -1.24}, "formation_energy_with_fermi_level_in_mid_gap_eV": -0.05, "growth_for_these_energies": {"favours_the_defect": "most", "chemical_potentials_from_elements_at_0_K_eV": {"N": -1.45}, "in_equilibrium_with": ["solid TaN from the Materials Project", "solid Ta₂O₅ (structure by analogy)"]}, "opposite_growth": {"chemical_potentials_from_elements_at_0_K_eV": {"N": -1.03}, "in_equilibrium_with": ["N₂ gas at 1000 K and 1 bar"], "adds_to_formation_energy_eV": 0.42}, "capture_of_a_carrier": {"charge_before": 1, "captures": "hole", "zero_phonon_line_eV": 1.71, "relaxation_energy_eV": 0.55, "mean_phonon_energy_meV": 55, "huang_rhys_factor": 10.0, "classical_barrier_to_nonradiative_capture_eV": 0.6, "emission_peak_if_radiative_eV": 1.16, "emission_width_at_300_K_eV": 0.46}}, "structure": {"cell": {"a": 4.972, "b": 5.035, "c": 5.186, "beta": 99.64}, "sites": [["Ta", "4e", 0.207, 0.0453, 0.2839], ["O", "4e", 0.4378, 0.1742, 0.653], ["N", "4e", 0.0557, 0.744, 0.5211]], "relaxed_in": "r²SCAN", "starting_structure": "a measured one from the Crystallography Open Database"}, "ground_state": {"method": "r²SCAN", "program": "our DFT code", "energy_above_hull_meV_per_atom": 0, "magnetic_order": "none"}, "notes_on_the_results": {"notes": ["Aligned by the mean electrostatic potential, HSE06's valence-band top lies 0.54 eV below r²SCAN's, and its conduction-band bottom 0.26 eV above r²SCAN's, whose gap is 2.33 eV with the supercell's settings. These values leave out spin–orbit coupling, which hardly changes the ground state's gap. Unless it is said below, a deep level stays put while those edges move, so its depth changes by that edge's shift.", "With r²SCAN, VASP also relaxed the states that are stable or nearly so in a larger supercell, of 192 atoms whose images lie 13.1 Å apart, and corrected them likewise. That changed their energies by +0.03 eV at +3, +0.05 eV at +2 and +0.08 eV at +1. The results include those changes, while the structures, the relaxation that follows a capture and any other state's energy are the first cell's. Counting from the valence-band top, the first cell alone gave (+3/+1) at 1.73 eV; (+1/0) not settled.", "The level (+3/+1) takes more than one electron at once, but there the charge +2 lies 0.04 eV higher, so near that a negative U isn't shown. It isn't known whether the defect can turn negative.", "At a charge of +3, its 4 nearest Ta (at first 2.05 to 2.17 Å away) move about 0.2 Å outwards. At a charge of +1, its 4 nearest Ta (at first 2.05 to 2.17 Å away) move about 0.05 Å outwards.", "At a charge of +1 the defect can capture a hole from the valence-band top, which frees 1.71 eV. The atoms then move, by 2.3 amu^½ Å in mass-weighted distance, and give 0.55 eV to phonons, so the emission peaks at 1.16 eV. Of that relaxation, 0.16 eV is the correction for the cell's size, mostly for the ions' polarisation beyond it. The motion and its forces are only those within the cell. By the forces that set off that motion, the phonons' mean energy is 55 meV, and so the Huang–Rhys factor is 10. That makes the band 0.41 eV wide at half its height in the cold, and 0.46 eV at 300 K. The two states' parabolas cross 0.60 eV up, which is the classical barrier to capture without light. Any error in HSE06's gap passes into these energies. This capture is at the level (+2/+1), 1.71 eV above the valence-band top and 1.41 eV below the conduction-band bottom. That isn't among the levels above, since the state at a charge of +2 misses being stable by 0.04 eV where it comes nearest. In that state, with one unpaired electron and 55% of the atoms' spin on three Ta, its 4 nearest Ta (at first 2.05 to 2.17 Å away) move about 0.1 Å outwards. Stiff modes rule the phonons' mean energy, so the Huang–Rhys factor is a lower bound. In our tests in GaN, this method's emission peaks were 0.15 to 0.9 eV too low.", "These further numbers aren't settled. With a calculated band mass of 0.9 free-electron masses, a hydrogen-like model would bind the electron at a charge of 0 by roughly 0.02 eV.", "With the Fermi level at the valence-band top, O on N's site and a distant vacancy of O together cost 0.6 eV less, so there this vacancy may turn into such a pair. No charge more negative than +1 was calculated. The defect may rearrange again to take more carriers, so which of those are stable isn't known.", "These numbers aren't settled, and are only for information. With the Fermi level at the valence-band top, the formation energy came out at 1.87 eV or less at a charge of 0. A bound isn't a run's energy, but that of the next charge with a weakly bound carrier added.", "N₂ and O₂ are taken as no richer than at 1000 K and 1 bar, and all else is at 0 K. With the Fermi level less than 1.58 eV above the valence-band top its energy is below zero, so it would form until it had pushed the Fermi level back.", "The remaining notes are on the crystal's structure and ground state.", "Only estimates put some other structures of this formula higher, so one may still be lower. They rest partly on a stored DFT result in ABINIT's r²SCAN, shifted by a fit to the scale of our DFT code's r²SCAN, and partly on a structure that a learned potential relaxed, and DFT didn't."]}, "run_times": {"this_property": ["Our DFT code, r²SCAN single point (12 atoms, 80 k-points): 8 s on 4 vCPUs (AMD EPYC).", "Our DFT code, HSE06 single point with band energies (12 atoms, 80 k-points, bands at 5 k-points): 49 s on 16 vCPUs (AMD EPYC).", "Our DFT code, r²SCAN single point with band energies (12 atoms, 160 k-points, bands at 4 k-points): 14 s on 4 vCPUs (AMD EPYC).", "Our DFT code, r²SCAN DFPT Γ-point phonons, permittivity and Born charges with their ground state (12 atoms, 120 k-points, further k-points of its own for the field's response): 18 s on 16 vCPUs (AMD EPYC).", "pydefect, finite-size charge corrections, 14 runs: 1 to 2 s each on 4 vCPUs, summing to 27 s.", "Its runs, timed or not, include those on the perfect crystal, and any on an element, but not those behind its hull of competing phases."]}}